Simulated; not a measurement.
{"material": "amorphous C₅₈H₄₂ at 1.821 g/cm³", "family": "covalent amorphous films", "design": {"base": "C", "second": "H", "second_percent": 42, "third": null, "third_percent": 0, "fourth": null, "fourth_percent": 0, "packing": 74}, "nominal_atomic_percent": {"C": 58.0, "H": 42.0}, "method": "One cell of this glass, which learned potentials quenched from the melt and DFT then relaxed. One cell's values scatter about the glass's. Springs hindered gas molecules from forming while it was hot, and where there is Si they also hinder any O from bonding to C or H. The density is an input. So fast a quench leaves far more dangling bonds than a real film has, and the composition may really crystallise or unmix. VASP then calculated the cells in r²SCAN+rVV10 at one k-point, without spin. A cell counts as relaxed if no force is over 0.15 eV/Å. A learned potential proposes how the ions follow a strain or a field, and directions in which it slides are pinned. That can leave one cell's modulus a fifth too high. The moduli are Voigt's averages, an upper bound. Neighbours are counted within 0.4 Å of the sum of their covalent radii but not across four-membered rings, and their means are over the atoms other than hydrogen. The mean bond length averages each kind of bond's median, and leaves out bonds to hydrogen. The formation energy is from the elements' crystals and molecules, whose runs had their own cutoff and k-meshes, with no correction. The electrons' responses are plain r²SCAN's. The spectrum is of independent electrons on a finer mesh, with the empty bands raised by HSE06's shift. The index is at 633 nm, from ε∞ in a finite field, with that spectrum's dispersion. A defect's absorption can pull a cell's index below √ε∞.", "check_against_measurements": {"summary": "Against measurements on deposited films, at their measured densities, this method's mean error, and its root-mean-square error in a change, were: Young's modulus 15% high and 31% (9 cases, and 4 with no value); index 31% high and 76% (10 cases, and 7 with no value); dielectric constant κ 4% low and 23% (13 cases, and 1 with no value). Over amorphous materials of all sorts, they were 1% high and 2% for 50 bond lengths, and 1% high and 13% for 53 coordination numbers. The index did no better than predicting no change. No formation energy or thermal conductivity was compared.", "properties": {"Young's modulus": {"bar": "missed, with an error in a change of 31%, against a bar of 22% and 143% for predicting no change", "least_change_taken_as_resolved": "37%"}, "dielectric constant κ": {"bar": "missed, with an error in a change of 23%, against a bar of 15% and 40% for predicting no change", "least_change_taken_as_resolved": "27%"}, "mean bond length": {"bar": "missed, with an error in a change of 2.7% among films, against a bar of 2% and 22% for predicting no change", "least_change_taken_as_resolved": "4%"}, "mean coordination number": {"bar": "missed, with an error in a change of 13% (15% among films), against a bar of 10% and 69% for predicting no change", "least_change_taken_as_resolved": "17%"}}, "failed": {"refractive index": "an error in a change of 76%, against a bar of 3.5% and 18% for predicting no change"}}, "atoms_in_the_cell": {"C": 83, "H": 60}, "density_g_per_cm3": 1.821, "youngs_modulus_gpa": 115.73, "mean_coordination": 3.349, "mean_bond_length_angstrom": 1.454, "formation_energy_ev_per_atom": 0.138, "pressure_gpa": 5.979, "bulk_modulus_gpa": 92.597, "shear_modulus_gpa": 44.798, "hse06_gap_between_levels_at_gamma_ev": 0.432, "failures": ["It gave no response to a field. Its gap in r²SCAN is under 0.25 eV, which is too narrow for a finite field."], "structure_from_the_learned_potential": {"cubic_cell_side_angstrom": 9.879, "positions_angstrom": {"C": [[2.77, 4.829, 3.778], [8.696, 2.577, 9.511], [3.178, 5.573, 6.099], [4.249, 2.291, 9.4], [0.186, 9.328, 3.833], [4.011, 1.896, 8.024], [0.112, 4.969, 0.511], [7.908, 6.285, 3.69], [2.865, 0.22, 1.617], [4.555, 4.998, 5.92], [7.26, 6.633, 2.446], [4.335, 5.759, 9.335], [6.749, 0.351, 8.722], [4.352, 9.626, 5.935], [5.221, 1.936, 0.394], [0.538, 6.167, 1.12], [7.356, 4.048, 7.938], [7.932, 8.491, 6.717], [7.072, 5.879, 1.257], [0.06, 2.489, 0.506], [7.871, 7.49, 4.476], [5.544, 4.405, 2.312], [1.432, 3.719, 2.082], [1.346, 8.027, 5.496], [8.122, 0.686, 8.047], [7.782, 4.47, 6.724], [0.547, 3.73, 1.007], [0.027, 8.785, 5.263], [0.339, 1.353, 6.219], [8.891, 1.811, 8.237], [3.807, 3.914, 3.784], [3.157, 2.447, 0.511], [2.214, 1.16, 0.563], [0.707, 1.301, 0.797], [1.244, 6.078, 2.313], [3.417, 7.733, 0.501], [4.537, 3.501, 2.522], [3.191, 6.312, 8.552], [4.453, 3.673, 5.127], [6.256, 0.945, 0.178], [2.72, 7.431, 9.17], [8.703, 7.803, 5.638], [1.619, 6.879, 4.573], [6.718, 8.714, 1.307], [7.039, 0.002, 4.205], [1.343, 1.811, 5.206], [6.437, 0.197, 1.308], [8.302, 3.923, 9.038], [9.137, 4.405, 6.265], [6.449, 4.632, 1.265], [2.168, 0.63, 8.994], [9.796, 2.237, 7.232], [9.447, 4.655, 4.952], [0.532, 8.312, 2.818], [2.448, 5.771, 4.851], [1.858, 4.871, 2.672], [6.92, 8.042, 7.505], [8.952, 5.026, 9.436], [9.663, 0.079, 6.206], [6.843, 8.021, 0.061], [3.28, 9.574, 7.004], [4.429, 8.347, 5.118], [6.713, 8.721, 8.745], [2.629, 5.94, 7.282], [0.322, 3.686, 7.095], [9.53, 7.402, 9.119], [7.33, 6.684, 0.092], [4.195, 6.487, 0.791], [7.262, 8.496, 3.778], [5.66, 2.738, 5.155], [4.266, 2.295, 1.648], [3.74, 1.133, 2.48], [6.889, 2.961, 4.307], [0.174, 7.434, 0.622], [3.493, 0.472, 8.265], [6.982, 8.001, 2.468], [9.704, 0.052, 0.935], [8.686, 5.165, 3.859], [1.168, 7.126, 3.232], [8.564, 9.709, 7.039], [8.428, 6.34, 9.028], [3.536, 8.787, 1.335], [0.25, 8.553, 1.45]], "H": [[3.6, 5.868, 1.463], [1.957, 8.038, 8.739], [0.502, 4.229, 4.619], [6.47, 7.072, 7.334], [2.63, 3.386, 0.44], [7.056, 4.768, 5.984], [5.114, 6.695, 1.309], [9.143, 6.889, 6.046], [2.327, 0.023, 6.614], [6.179, 0.671, 2.231], [9.172, 8.357, 8.773], [4.133, 7.513, 5.74], [3.71, 3.112, 5.704], [4.207, 9.824, 8.897], [9.234, 0.055, 3.505], [5.991, 2.668, 6.189], [3.227, 2.501, 7.564], [7.613, 0.707, 3.613], [5.43, 8.139, 4.758], [3.12, 1.588, 3.255], [0.854, 2.108, 4.277], [1.75, 2.771, 2.484], [7.276, 0.181, 5.243], [5.006, 4.81, 6.892], [4.222, 8.562, 2.148], [8.128, 6.289, 7.991], [2.128, 8.741, 5.265], [8.854, 0.379, 1.537], [5.324, 9.802, 6.396], [1.58, 6.191, 7.202], [4.165, 0.595, 5.282], [6.301, 3.859, 8.111], [8.835, 4.598, 2.942], [5.581, 5.194, 3.056], [3.77, 8.351, 4.251], [6.398, 4.048, 0.367], [4.888, 1.928, 7.392], [5.192, 5.707, 5.379], [5.297, 5.996, 8.86], [3.162, 8.537, 7.286], [1.023, 0.138, 3.892], [2.059, 9.802, 2.286], [1.92, 2.661, 5.536], [4.503, 0.573, 3.009], [1.593, 1.359, 8.427], [6.064, 0.679, 7.94], [4.3, 4.674, 9.426], [1.444, 7.79, 6.541], [2.068, 1.04, 4.966], [0.491, 4.156, 8.053], [9.255, 9.774, 9.834], [1.258, 3.787, 6.565], [6.814, 2.531, 3.315], [5.265, 1.763, 4.915], [7.082, 4.009, 4.16], [0.422, 7.065, 8.426], [5.999, 0.276, 4.066], [1.567, 9.609, 8.964], [7.85, 2.128, 0.166], [7.767, 2.549, 4.801]]}}, "structure_relaxed_by_dft": {"cubic_cell_side_angstrom": 9.879, "positions_angstrom": {"C": [[2.764, 4.838, 3.789], [8.683, 2.604, 9.507], [3.199, 5.584, 6.107], [4.244, 2.296, 9.396], [0.083, 9.32, 3.813], [3.997, 1.887, 8.023], [0.173, 4.994, 0.47], [7.957, 6.28, 3.628], [2.873, 0.218, 1.635], [4.584, 5.004, 5.928], [7.328, 6.619, 2.374], [4.355, 5.726, 9.368], [6.717, 0.355, 8.733], [4.305, 9.636, 5.932], [5.212, 1.96, 0.404], [0.571, 6.191, 1.103], [7.352, 4.085, 7.952], [7.901, 8.482, 6.706], [7.077, 5.836, 1.2], [0.063, 2.508, 0.483], [7.857, 7.471, 4.45], [5.594, 4.368, 2.344], [1.432, 3.735, 2.083], [1.342, 8.059, 5.483], [8.092, 0.7, 8.036], [7.785, 4.5, 6.731], [0.585, 3.754, 0.971], [0.004, 8.79, 5.25], [0.324, 1.353, 6.216], [8.855, 1.83, 8.227], [3.814, 3.94, 3.79], [3.152, 2.448, 0.511], [2.223, 1.16, 0.571], [0.703, 1.325, 0.8], [1.28, 6.105, 2.297], [3.447, 7.727, 0.531], [4.556, 3.511, 2.526], [3.229, 6.307, 8.571], [4.479, 3.687, 5.124], [6.252, 0.964, 0.195], [2.762, 7.429, 9.19], [8.683, 7.798, 5.62], [1.632, 6.893, 4.576], [6.723, 8.72, 1.297], [6.93, 9.835, 4.216], [1.388, 1.764, 5.24], [6.416, 0.202, 1.316], [8.326, 3.964, 9.027], [9.146, 4.428, 6.275], [6.481, 4.596, 1.259], [2.165, 0.602, 9.018], [9.78, 2.245, 7.217], [9.461, 4.659, 4.949], [0.548, 8.328, 2.815], [2.447, 5.788, 4.859], [1.868, 4.888, 2.673], [6.889, 8.035, 7.484], [9.022, 5.052, 9.379], [9.631, 0.081, 6.199], [6.883, 8.022, 0.042], [3.238, 9.573, 7.008], [4.394, 8.351, 5.119], [6.716, 8.724, 8.746], [2.662, 5.956, 7.292], [0.347, 3.684, 7.078], [9.574, 7.445, 9.094], [7.343, 6.667, 0.021], [4.204, 6.465, 0.825], [7.214, 8.463, 3.763], [5.682, 2.731, 5.131], [4.26, 2.306, 1.652], [3.731, 1.149, 2.5], [6.939, 2.947, 4.31], [0.213, 7.468, 0.604], [3.483, 0.456, 8.27], [6.973, 7.987, 2.438], [9.694, 0.069, 0.94], [8.734, 5.159, 3.834], [1.196, 7.158, 3.22], [8.533, 9.718, 7.026], [8.498, 6.372, 8.973], [3.561, 8.785, 1.366], [0.267, 8.576, 1.433]], "H": [[3.597, 5.845, 1.488], [1.997, 8.031, 8.753], [0.514, 4.206, 4.633], [6.438, 7.055, 7.348], [2.612, 3.381, 0.413], [7.061, 4.777, 5.975], [5.121, 6.671, 1.351], [9.128, 6.887, 6.034], [2.28, 0.033, 6.636], [6.137, 0.661, 2.242], [9.204, 8.407, 8.768], [4.037, 7.527, 5.726], [3.738, 3.111, 5.698], [4.216, 9.804, 8.883], [9.021, 9.73, 3.478], [5.996, 2.629, 6.173], [3.198, 2.485, 7.566], [7.493, 0.701, 3.662], [5.41, 8.104, 4.833], [3.102, 1.617, 3.265], [0.959, 2.24, 4.352], [1.709, 2.784, 2.513], [7.137, 0.114, 5.267], [5.026, 4.817, 6.91], [4.233, 8.562, 2.194], [8.222, 6.326, 7.931], [2.112, 8.784, 5.233], [8.886, 0.398, 1.599], [5.277, 9.82, 6.396], [1.614, 6.225, 7.222], [4.107, 0.612, 5.285], [6.304, 3.843, 8.122], [8.911, 4.581, 2.924], [5.663, 5.149, 3.103], [3.793, 8.367, 4.207], [6.34, 4.031, 0.354], [4.862, 1.924, 7.369], [5.23, 5.715, 5.39], [5.337, 5.937, 8.91], [3.121, 8.532, 7.282], [0.751, 0.297, 3.802], [2.052, 9.785, 2.286], [2.083, 2.477, 5.674], [4.488, 0.594, 3.049], [1.567, 1.303, 8.433], [6.017, 0.683, 7.962], [4.29, 4.638, 9.462], [1.442, 7.833, 6.532], [1.991, 0.922, 4.912], [0.598, 4.149, 8.024], [9.197, 9.796, 9.859], [1.255, 3.742, 6.488], [6.877, 2.528, 3.308], [5.27, 1.768, 4.857], [7.146, 3.999, 4.173], [0.475, 7.145, 8.391], [5.879, 0.182, 4.064], [1.582, 9.564, 9.017], [7.813, 2.182, 0.16], [7.801, 2.516, 4.827]]}}, "run_times": ["melt and quenches on learned NEPs in LAMMPS, and an anneal on PET-MAD-S 1.6, 6 runs (142 to 143 atoms): 5,370 to 9,064 s each on 4 vCPUs (AMD EPYC, Intel Xeon).", "r²SCAN+rVV10 relaxation in VASP, 5 runs (142 to 143 atoms): 400 to 888 s each on 16 vCPUs (AMD EPYC).", "a step, with no result, 3 runs: 49 to 3,468 s each on 16 vCPUs (AMD EPYC, Intel Xeon).", "r²SCAN+rVV10 elastic constants in VASP, 5 runs (142 to 143 atoms): 549 to 1,435 s each on 16 vCPUs (AMD EPYC, Intel Xeon).", "HSE06 levels in VASP, 3 runs (143 atoms): 138 to 571 s each on 16 vCPUs (AMD EPYC, Intel Xeon).", "r²SCAN optical spectrum in VASP, 3 runs (143 atoms): 264 to 379 s each on 16 vCPUs (AMD EPYC, Intel Xeon)."]}